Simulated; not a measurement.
{"material": "amorphous Al₉₂Hf₈ oxynitride with 17% N", "family": "amorphous high-κ oxides", "design": {"base": "Al", "second": "Hf", "second_percent": 8, "third": null, "third_percent": 0, "fourth": null, "fourth_percent": 0, "nitrogen": 17}, "nominal_atomic_percent": {"Al": 38.03, "Hf": 3.31, "N": 9.97, "O": 48.69}, "method": "The learned potential PET-MAD-S 1.6 cooled 6 melts of about 100 atoms (starting temperature 3400 to 3900 K) at 75 to 85 K/ps, with its pressure corrected to DFT's, to 45% of their starting temperature, and then to 300 K in a few ps. r²SCAN+rVV10 then relaxed each glass's atoms and volume at 0 K. Springs kept the hot anions from pairing. So fast a quench leaves more disorder than a real glass has, and the composition may really crystallise or unmix. VASP then calculated the cells in r²SCAN+rVV10 at one k-point, without spin. A cell counts as relaxed if no force is over 0.15 eV/Å. A learned potential proposes how the ions follow a strain or a field, and directions in which it slides are pinned. That can leave one cell's modulus a fifth too high. The moduli are Voigt's averages, an upper bound. Neighbours are counted within 1.32 times the cation's usual distance to its three nearest anions, and their means are over the cations. The mean bond length averages each kind of bond's median. The formation energy is from the elements' crystals and molecules, whose runs had their own cutoff and k-meshes, with no correction. The electrons' responses are plain r²SCAN's. The spectrum is of independent electrons on a finer mesh, with the empty bands raised by HSE06's shift. Tauc's line is fitted where α is 30,000 to 200,000 per cm, and no gap is given where it ends well below the cells' lowest transitions. The index is at 633 nm, from ε∞ in a finite field, with that spectrum's dispersion.", "check_against_measurements": {"summary": "Against measurements on dense films and bulk glasses of oxides and oxynitrides, this method's mean error, and its root-mean-square error in a change, were: density 1% low and 5% (45 cases); Young's modulus 18% low and 21% (29 cases); index 1% high and 3% (34 cases); dielectric constant κ 3% low and 37% (76 cases); Tauc gap 13% low and 23% (31 cases, and 1 with no value). Over amorphous materials of all sorts, they were 1% high and 2% for 50 bond lengths, and 1% high and 13% for 53 coordination numbers. No formation energy or thermal conductivity was compared.", "properties": {"density": {"bar": "met", "least_change_taken_as_resolved": "12%"}, "Young's modulus": {"bar": "missed, with an error in a change of 21% (23% among films), against a bar of 11% and 64% for predicting no change", "least_change_taken_as_resolved": "26%"}, "refractive index": {"bar": "missed, with an error in a change of 4.1% among films, against a bar of 3.5% and 19% for predicting no change", "least_change_taken_as_resolved": "7%"}, "dielectric constant κ": {"bar": "missed, with an error in a change of 37% (45% among films), against a bar of 15% and 90% for predicting no change", "least_change_taken_as_resolved": "57%"}, "Tauc gap": {"bar": "missed, with an error in a change of 23%, against a bar of 9% and 39% for predicting no change", "least_change_taken_as_resolved": "26%"}, "mean bond length": {"bar": "missed, with an error in a change of 2.7% among films, against a bar of 2% and 22% for predicting no change", "least_change_taken_as_resolved": "4%"}, "mean coordination number": {"bar": "missed, with an error in a change of 13% (15% among films), against a bar of 10% and 69% for predicting no change", "least_change_taken_as_resolved": "17%"}}}, "density_g_per_cm3": {"mean": 3.857, "standard_error": 0.058, "cells": 6}, "youngs_modulus_gpa": {"mean": 183.525, "standard_error": 4.914, "cells": 6}, "refractive_index": {"mean": 1.803, "standard_error": 0.008, "cells": 4}, "static_dielectric_constant": {"mean": 10.527, "standard_error": 0.743, "cells": 4}, "tauc_gap_ev": {"mean": 4.925, "standard_error": 0.077, "cells": 4}, "mean_coordination": {"mean": 4.601, "standard_error": 0.036, "cells": 6}, "mean_bond_length_angstrom": {"mean": 1.857, "standard_error": 0.004, "cells": 6}, "formation_energy_ev_per_atom": {"mean": -2.901, "standard_error": 0.008, "cells": 6}, "reuss_lower_bound_on_youngs_modulus_gpa": 176.266, "neighbours": {"Al": {"N": {"number": 0.934, "median_distance_angstrom": 1.877}, "O": {"number": 3.535, "median_distance_angstrom": 1.815}}, "Hf": {"N": {"number": 1.0, "median_distance_angstrom": 2.107}, "O": {"number": 5.1, "median_distance_angstrom": 2.1}}, "N": {"Al": {"number": 3.55, "median_distance_angstrom": 1.877}, "Hf": {"number": 0.333, "median_distance_angstrom": 2.107}}, "O": {"Al": {"number": 2.76, "median_distance_angstrom": 1.815}, "Hf": {"number": 0.349, "median_distance_angstrom": 2.1}}}, "spectrum": {"note": "Near and below the gap it includes the defect states that so fast a quench leaves.", "photon_energy_ev": [3.9, 4.4, 4.9, 5.4, 5.9, 6.4, 6.9, 7.4, 7.9], "epsilon_2": [0.001, 0.016, 0.043, 0.097, 0.302, 0.57, 0.987, 1.41, 1.744]}, "notes_on_the_results": {"remarks": ["HSE06's highest filled and lowest empty levels at Γ, which may be a defect's, lie 3.91, 4.29, 4.16, 4.81 eV apart in the cells. It puts the six levels on each side of the gap 1.01 eV further apart, on average, than r²SCAN does.", "Tauc's line is fitted to the cells' mean r²SCAN spectrum of independent electrons, raised by that much, where α is 30,000 to 200,000 cm⁻¹. α first reaches 10,000 cm⁻¹ at 5.00 eV and 100,000 cm⁻¹ at 6.50 eV.", "The cells' own indices are 1.794, 1.826, 1.788, 1.803, and those cells' mean density is 3.852 g/cm³."]}, "run_times": ["melt and quench on the learned potential PET-MAD-S 1.6 (with VASP's single points, to correct its pressure), 6 runs (99 to 102 atoms): 3,243 to 6,287 s each on 4 vCPUs (AMD EPYC, Intel Xeon).", "r²SCAN+rVV10 relaxation in VASP, 6 runs (99 to 102 atoms): 286 to 529 s each on 16 vCPUs (AMD EPYC).", "r²SCAN response to a field in VASP, 4 runs (99 to 102 atoms): 831 to 1,233 s each on 16 vCPUs (AMD EPYC).", "r²SCAN+rVV10 force constants in VASP, 4 runs (99 to 102 atoms): 496 to 810 s each on 16 vCPUs (AMD EPYC).", "r²SCAN+rVV10 elastic constants in VASP, 6 runs (99 to 102 atoms): 523 to 1,472 s each on 16 vCPUs (AMD EPYC, Intel Xeon).", "HSE06 levels in VASP, 4 runs (99 to 102 atoms): 97 to 168 s each on 16 vCPUs (AMD EPYC, Intel Xeon).", "r²SCAN optical spectrum in VASP, 4 runs (99 to 102 atoms): 380 to 603 s each on 16 vCPUs (AMD EPYC)."]}